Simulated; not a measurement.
{"formula": "K2MnBr4Cl2", "space_group": "C2/m", "property": "Bader charges", "method": {"name": "r²SCAN+U+rVV10 (U = 1.7 eV on Mn), with Bader's analysis of the density", "program": "our DFT code", "known_error": "In our tests on over 100 crystals, our DFT code's and VASP's mean charges of an element differed by 0.01 e in the median, and by about 0.3 e at most, in perchlorates, where our DFT code's match a calculation with all the electrons."}, "notes": ["A Bader charge is not an oxidation state: in a salt it's usually smaller, and in an alloy it also counts how the atoms share the space.", "Our own script averages the atoms' charges, and gives any maximum of the density on a bond between two like atoms of a non-metal or metalloid to those atoms.", "The remaining notes are on the crystal's structure and ground state.", "In our tests on five chlorides and bromides, the gap in r²SCAN with a U was up to 1.5 eV too narrow.", "r²SCAN+U+rVV10 can choose the wrong magnetic order, or give one to a crystal that really has none."], "values": {"mean_charges_e": {"K": 0.87, "Mn": 1.51, "Br": -0.52, "Cl": -0.59}, "mean_basin_volumes_Å3": {"K": 21.3, "Mn": 9.2, "Br": 34.5, "Cl": 29.3}}, "structure": {"cell": {"a": 12.07, "b": 7.119, "c": 7.27, "beta": 127.26}, "sites": [["K", "4i", 0.2483, 0, 0.7691], ["Mn", "2a", 0, 0, 0], ["Br", "8j", 0.0234, 0.2446, 0.2638], ["Cl", "4i", 0.2357, 0, 0.1958]], "relaxed_in": "r²SCAN+U+rVV10 (U = 1.7 eV on Mn)", "starting_structure": "a calculated one, made by putting other elements into a structure from the Materials Project or the Crystallography Open Database and relaxing it with the learned potential PET-OMat"}, "ground_state": {"method": "r²SCAN+U+rVV10", "program": "our DFT code", "energy_above_hull_meV_per_atom": 60, "magnetic_order": "antiferromagnetic"}, "run_times": {"this_property": ["Our DFT code, r²SCAN+U+rVV10 single point with Bader charges (18 atoms, 80 k-points, spin-polarised): 33 s on 16 vCPUs (AMD EPYC)."]}}